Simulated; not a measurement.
{"formula": "Cu5Zn3", "space_group": "Cmmm", "property": "relaxed structure and formation energy", "method": {"name": "r²SCAN", "program": "dft", "known_error": "On alloys and other crystals with few anions or none in our tests, it missed measured formation enthalpies by 0.05 eV per atom and volumes by 1.5% on average. Its competing phases and elements may have used any of our builds. Put on one zero, their energies agreed within 0.13 meV per atom in nine of ten, but about one magnetic run in fifty ended in another state."}, "notes": ["A learned potential took the relaxation's first steps, and DFT finished it. No distortion of lower symmetry was looked for, except any that an order of spins or orbitals brings, so the crystal may be unstable against one.", "The hull is built from a list of measured and predicted phases of these elements, in the same method. Most of those were relaxed by a learned potential and then loosely by DFT, which in a few left the potential's cell as it was.", "In our tests the cohesive energies of 22 transition metals missed by 0.4 eV per atom on average, and a compound carries its elements' errors in proportion.", "The states at the Fermi level are averaged over about 0.1 eV.", "A label such as Cu1 counts that element's sites, in the structure's order.", "The formation energy is relative to fcc Cu and hcp Zn.", "Our list of phases has no other structure of this formula, so none was compared."], "structure": {"cell": {"a": 7.035, "b": 7.452, "c": 3.719}, "sites": [["Cu", "2a", 0, 0, 0], ["Cu", "4e", 0.25, 0.25, 0], ["Cu", "4h", 0.2533, 0, 0.5], ["Zn", "2b", 0.5, 0, 0], ["Zn", "4j", 0, 0.2414, 0.5]], "relaxed_in": "r²SCAN", "before_relaxation": {"source": "a calculated one from the Alexandria database", "space_group": "Cmmm", "cell": {"a": 7.174, "b": 7.424, "c": 3.827}, "sites": [["Cu", "2a", 0, 0, 0], ["Cu", "4e", 0.25, 0.25, 0], ["Cu", "4h", 0.2532, 0, 0.5], ["Zn", "2b", 0.5, 0, 0], ["Zn", "4j", 0, 0.2409, 0.5]]}}, "values": {"formation_energy_eV_per_atom": -0.088, "energy_above_hull_meV_per_atom": 5, "cohesive_energy_eV_per_atom": 3.07, "band_gap_eV": 0.0, "states_at_fermi_level_per_eV_per_atom": 0.27, "unenhanced_sommerfeld_coefficient_mJ_per_K2_per_mol_of_atoms": 0.63, "density_g_per_cm3": 8.75, "volume_Å3_per_atom": 12.18, "magnetic_order": "none", "dimensions_of_bonding": 3, "is_polar": false, "nearest_neighbours_Å": {"Cu–Zn": 2.53, "Cu–Cu": 2.56}, "neighbours": {"Cu1": "8 Cu (4 at 2.56 and 4 at 2.58 Å) and 4 Zn at 2.59 Å [cuboctahedron]", "Cu2": "6 Zn at 2.56 Å and 6 Cu (2 at 2.56 and 4 at 2.63 Å) [cuboctahedron]", "Cu3": "6 Zn (2 at 2.53, 2 at 2.54 and 2 at 2.59 Å) and 6 Cu (2 at 2.58 and 4 at 2.63 Å) [cuboctahedron]", "Zn1": "8 Cu (4 at 2.54 and 4 at 2.56 Å) and 4 Zn at 2.68 Å [cuboctahedron]", "Zn2": "10 Cu (2 at 2.53, 4 at 2.56 and 4 at 2.59 Å) and 2 Zn at 2.68 Å [cuboctahedron]"}, "lowest_mixture_of_other_formulas": [{"formula": "Cu3Zn", "space_group": "Pm-3m", "share_of_atoms": 0.658, "formation_energy_eV_per_atom": -0.076, "structure_is_by_analogy": true}, {"formula": "Cu5Zn8", "space_group": "I-43m", "share_of_atoms": 0.342, "formation_energy_eV_per_atom": -0.126, "structure_is_from": "the Materials Project"}], "energy_above_that_mixture_meV_per_atom": 5}, "notes_on_the_results": {"notes": ["The relaxed crystal is itself among the listed phases, one from Alexandria.", "No lower state came from starting with parallel spins."]}, "run_times": {"relaxation_and_ground_state": ["The learned potential PET-MAD, first guess at the structure, which DFT may not use (8 atoms): 11 s on 4 vCPUs (AMD EPYC).", "r²SCAN single point, 5 runs (8 atoms): from 10 s (90 k-points, spin-polarised) to 22 s (900 k-points) on 4 vCPUs (AMD EPYC), summing to 73 s.", "r²SCAN relaxation, 2 runs (8 atoms): 9 s (384 k-points, 5 steps) and 16 s (900 k-points, 7 steps) on 16 vCPUs (AMD EPYC).", "r²SCAN single point with band energies (8 atoms, 448 k-points, bands at 358 k-points): 11 s on 16 vCPUs (AMD EPYC).", "Together these used 15 vCPU-minutes."]}}